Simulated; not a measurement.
{"material": "amorphous Ge₂₉Ga₁₈Te₅₃", "family": "selector and phase-change alloys", "design": {"base": "Te", "second": "Ga", "second_percent": 18, "third": "Ge", "third_percent": 29, "fourth": null, "fourth_percent": 0}, "nominal_atomic_percent": {"Ga": 18.0, "Ge": 29.0, "Te": 53.0}, "method": "One cell of this glass, which learned potentials quenched from the melt and DFT then relaxed. One cell's values scatter about the glass's. The melts were cooled under a load, which was chosen to bring six trial glasses near their measured densities. So fast a quench leaves more disorder than a real glass has, and the composition may really crystallise or unmix. VASP then calculated the cells in r²SCAN+rVV10 at one k-point, without spin. A cell counts as relaxed if no force is over 0.15 eV/Å. A learned potential proposes how the ions follow a strain or a field, and directions in which it slides are pinned. That can leave one cell's modulus a fifth too high. The moduli are Voigt's averages, an upper bound. Neighbours are counted within 0.4 Å of the sum of their covalent radii but not across four-membered rings, and their means are over the atoms. The mean bond length averages each kind of bond's median. The formation energy is from the elements' crystals and molecules, whose runs had their own cutoff and k-meshes, with no correction. The electrons' responses are plain r²SCAN's. The spectrum is of independent electrons on a finer mesh, with the empty bands raised by HSE06's shift. Tauc's line is fitted where α is 100,000 to 400,000 per cm. The index is at 1550 nm, from that spectrum alone. The index leaves out the defects' absorption, below the Tauc gap or under 0.25 eV in r²SCAN. A nearly gapless cell's index can be a fifth from the others'.", "check_against_measurements": {"summary": "Against measurements on chalcogenide films and glasses, this method's mean error, and its root-mean-square error in a change, were: density 3% low and 4% (32 cases, and 1 with no value); Young's modulus 14% low and 20% (32 cases); index 7% high and 11% (18 cases); dielectric constant κ 4% high and 24% (8 cases, and 2 with no value); Tauc gap 22% low and 29% (27 cases). Over amorphous materials of all sorts, they were 1% high and 2% for 50 bond lengths, and 1% high and 13% for 53 coordination numbers. Between like materials the Tauc gap did no better than predicting no change. There were too few cases to judge dielectric constant κ. No formation energy or thermal conductivity was compared.", "properties": {"density": {"bar": "met", "least_change_taken_as_resolved": "10%"}, "Young's modulus": {"bar": "missed, with an error in a change of 20%, against a bar of 13% and 44% for predicting no change", "least_change_taken_as_resolved": "22%"}, "refractive index": {"bar": "missed, with an error in a change of 11%, against a bar of 3.5% and 22% for predicting no change", "least_change_taken_as_resolved": "13%"}, "mean bond length": {"bar": "missed, with an error in a change of 2.7% among films, against a bar of 2% and 22% for predicting no change", "least_change_taken_as_resolved": "4%"}, "mean coordination number": {"bar": "missed, with an error in a change of 13% (15% among films), against a bar of 10% and 69% for predicting no change", "least_change_taken_as_resolved": "17%"}}, "failed": {"Tauc gap, between like materials": "an error in a change of 29%, against a bar of 9% and 24% for predicting no change"}}, "atoms_in_the_cell": {"Ga": 18, "Ge": 29, "Te": 53}, "density_g_per_cm3": 5.37, "youngs_modulus_gpa": 31.356, "mean_coordination": 3.1, "mean_bond_length_angstrom": 2.663, "formation_energy_ev_per_atom": -0.093, "static_dielectric_constant": 21.092, "refractive_index": 3.965, "tauc_gap_ev": 0.901, "bulk_modulus_gpa": 21.558, "shear_modulus_gpa": 12.467, "electronic_dielectric_constant": 12.893, "hse06_gap_between_levels_at_gamma_ev": 0.903, "failures": [], "structure_from_the_learned_potential": {"cubic_cell_side_angstrom": 14.591, "positions_angstrom": {"Ga": [[12.769, 13.081, 9.031], [0.432, 0.376, 10.364], [4.924, 2.931, 12.909], [14.142, 7.872, 10.298], [10.672, 9.463, 9.059], [11.846, 11.779, 12.729], [5.981, 0.115, 11.105], [0.015, 4.253, 8.538], [0.866, 14.202, 3.298], [7.7, 3.943, 11.144], [12.957, 2.248, 5.09], [1.971, 5.33, 12.06], [4.19, 11.384, 3.826], [10.849, 2.967, 13.725], [7.414, 11.544, 6.291], [13.904, 0.568, 14.159], [13.925, 8.31, 4.847], [8.6, 10.061, 1.291]], "Ge": [[9.298, 0.733, 7.363], [9.945, 6.383, 8.646], [1.801, 11.873, 11.993], [9.2, 11.116, 8.006], [8.644, 4.488, 2.741], [5.963, 2.611, 4.187], [10.305, 8.311, 4.487], [9.388, 3.773, 5.033], [10.798, 5.056, 6.668], [6.428, 8.23, 4.346], [6.922, 7.39, 11.2], [5.728, 9.997, 13.016], [2.813, 7.539, 3.833], [2.78, 7.486, 7.701], [14.076, 8.514, 12.712], [4.639, 0.573, 4.139], [14.414, 5.997, 0.789], [9.506, 10.993, 12.218], [1.943, 3.538, 4.79], [11.594, 8.07, 1.777], [7.034, 6.463, 2.548], [4.256, 4.426, 3.908], [1.847, 1.555, 6.451], [6.053, 11.189, 10.815], [8.354, 11.94, 10.21], [3.799, 13.771, 0.545], [3.696, 8.403, 11.167], [12.019, 14.196, 12.963], [11.019, 12.043, 3.585]], "Te": [[7.359, 14.106, 6.013], [0.772, 12.959, 8.76], [14.36, 0.087, 5.719], [4.77, 6.406, 5.577], [4.589, 9.146, 2.459], [1.039, 5.654, 6.65], [7.283, 5.631, 9.143], [9.551, 8.446, 11.317], [3.944, 0.028, 6.575], [12.361, 0.668, 10.518], [5.492, 2.537, 10.305], [8.24, 7.632, 0.534], [1.687, 7.419, 13.732], [13.302, 14.234, 1.904], [8.725, 7.737, 6.607], [1.765, 11.836, 3.008], [10.259, 3.786, 11.283], [10.838, 4.441, 1.372], [2.625, 1.534, 2.768], [4.337, 12.98, 10.065], [1.686, 9.189, 5.726], [10.869, 13.046, 7.172], [8.495, 14.501, 10.332], [2.479, 3.355, 13.624], [11.17, 10.711, 1.171], [14.319, 8.383, 2.243], [12.162, 6.213, 4.752], [12.088, 10.182, 5.345], [1.652, 9.233, 9.554], [1.754, 2.334, 9.04], [13.502, 3.082, 13.72], [5.691, 13.274, 2.616], [12.412, 3.108, 7.589], [7.219, 3.213, 6.382], [14.238, 10.897, 13.771], [1.537, 14.53, 12.752], [4.939, 10.722, 6.257], [10.525, 1.445, 4.552], [7.416, 2.296, 2.115], [9.928, 0.55, 14.113], [5.816, 0.511, 13.739], [8.519, 10.812, 3.862], [14.332, 3.609, 3.335], [4.771, 5.396, 1.545], [14.137, 5.272, 10.897], [3.587, 11.252, 14.077], [6.771, 4.664, 13.456], [12.253, 6.998, 13.898], [3.782, 5.875, 10.3], [7.643, 11.712, 14.066], [5.678, 9.072, 9.326], [12.544, 10.868, 10.347], [12.592, 7.868, 8.193]]}}, "structure_relaxed_by_dft": {"cubic_cell_side_angstrom": 14.629, "positions_angstrom": {"Ga": [[12.822, 13.12, 8.989], [0.502, 0.415, 10.294], [5.044, 3.023, 13.005], [14.057, 7.77, 10.489], [10.505, 9.543, 9.356], [11.985, 11.759, 12.695], [6.076, 0.234, 11.127], [0.007, 4.392, 8.399], [0.768, 14.197, 3.238], [7.806, 3.99, 11.276], [12.899, 2.264, 5.039], [2.1, 5.354, 12.057], [4.132, 11.384, 3.654], [10.898, 2.871, 13.726], [7.524, 11.741, 6.281], [14.008, 0.541, 14.1], [14.086, 7.995, 5.003], [8.795, 10.168, 1.585]], "Ge": [[9.459, 0.755, 7.423], [9.694, 6.365, 8.123], [1.991, 12.017, 11.851], [9.156, 11.176, 8.12], [8.577, 4.401, 2.693], [5.85, 2.508, 4.339], [10.261, 8.407, 4.449], [9.273, 3.574, 4.958], [10.71, 4.798, 6.526], [6.34, 8.135, 4.299], [6.732, 7.562, 11.386], [5.855, 10.082, 13.177], [2.779, 7.549, 3.832], [2.738, 7.697, 7.629], [14.056, 8.496, 12.859], [4.545, 0.412, 4.173], [14.593, 5.882, 0.713], [9.554, 11.144, 12.359], [1.989, 3.319, 4.539], [11.775, 8.05, 1.895], [7.02, 6.375, 2.592], [4.248, 4.414, 3.97], [1.888, 1.494, 6.35], [6.114, 11.285, 10.954], [8.386, 12.076, 10.329], [3.894, 13.914, 0.48], [3.558, 8.546, 11.137], [12.165, 14.179, 12.874], [11.583, 11.938, 3.709]], "Te": [[7.26, 14.292, 6.427], [0.824, 12.964, 8.78], [14.334, 0.152, 5.676], [4.773, 6.388, 5.65], [4.538, 9.102, 2.384], [0.898, 5.971, 6.541], [7.419, 5.778, 9.326], [9.391, 8.577, 11.627], [3.498, 14.001, 6.318], [12.47, 0.691, 10.443], [5.546, 2.676, 10.373], [8.404, 7.722, 0.792], [1.729, 7.456, 13.702], [13.273, 14.283, 1.819], [8.487, 7.983, 6.482], [1.677, 11.849, 2.885], [10.352, 3.784, 11.304], [10.81, 4.281, 1.36], [2.575, 1.446, 2.647], [4.39, 13.09, 10.156], [1.803, 9.349, 5.647], [10.908, 13.016, 7.163], [8.596, 0.014, 10.371], [2.596, 3.473, 13.757], [11.397, 10.675, 1.263], [14.542, 8.163, 2.385], [11.864, 6.156, 4.661], [12.272, 9.912, 5.558], [1.41, 9.211, 9.515], [1.753, 2.433, 8.859], [13.556, 3.097, 13.867], [5.692, 13.292, 2.563], [12.422, 3.119, 7.596], [7.18, 3.227, 6.486], [14.315, 10.904, 13.786], [1.65, 0.026, 12.675], [4.981, 11.001, 6.137], [10.524, 1.314, 4.492], [7.313, 2.172, 2.243], [10.063, 0.417, 14.079], [5.955, 0.594, 13.766], [8.796, 11.577, 3.852], [14.284, 3.778, 3.404], [4.739, 5.318, 1.567], [14.279, 5.143, 10.899], [3.656, 11.402, 14.075], [6.879, 4.804, 13.548], [12.304, 6.898, 14.065], [3.871, 6.02, 10.27], [7.762, 11.741, 14.247], [5.654, 9.231, 9.355], [12.613, 10.868, 10.279], [12.104, 7.592, 8.587]]}}, "run_times": ["melt and quench on a learned NEP in LAMMPS, and an anneal on PET-MAD-S 1.6, 6 runs (100 atoms): 785 to 1,007 s each on 4 vCPUs (AMD EPYC, Intel Xeon).", "r²SCAN+rVV10 relaxation in VASP, 6 runs (100 atoms): 436 to 1,224 s each on 16 vCPUs (AMD EPYC, Intel Xeon).", "r²SCAN response to a field in VASP, 4 runs (100 atoms): 2,347 to 3,104 s each on 16 vCPUs (AMD EPYC, Intel Xeon).", "r²SCAN+rVV10 force constants in VASP, 4 runs (100 atoms): 535 to 717 s each on 16 vCPUs (Intel Xeon).", "r²SCAN+rVV10 elastic constants in VASP, 6 runs (100 atoms): 504 to 1,364 s each on 16 vCPUs (AMD EPYC, Intel Xeon).", "HSE06 levels in VASP, 4 runs (100 atoms): 211 to 276 s each on 16 vCPUs (AMD EPYC, Intel Xeon).", "r²SCAN optical spectrum in VASP, 4 runs (100 atoms): 398 to 516 s each on 16 vCPUs (AMD EPYC, Intel Xeon)."]}